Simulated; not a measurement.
{"formula": "FePtCu", "space_group": "P2_1/m", "property": "Bader charges", "method": {"name": "r²SCAN, with Bader's analysis of the density", "program": "our DFT code", "known_error": "In our tests on over 100 crystals, our DFT code's and VASP's mean charges of an element differed by 0.01 e in the median, and by about 0.3 e at most, in perchlorates, where our DFT code's match a calculation with all the electrons."}, "notes": ["A Bader charge is not an oxidation state: in a salt it's usually smaller, and in an alloy it also counts how the atoms share the space.", "Our own script averages the atoms' charges, and gives any maximum of the density on a bond between two like atoms of a non-metal or metalloid to those atoms.", "Electrons between the atoms, as in an electride, count as an atom's unless the density has a maximum there.", "The values leave out spin–orbit coupling.", "The remaining notes are on the crystal's structure and ground state.", "r²SCAN puts the magnetic metals Cr, Fe and Co too low in energy beside many of their compounds, so one that has been made can seem unstable, most of all where that element is among its competing phases.", "r²SCAN can give a metal moments that are too large, or that the real one lacks, and can choose the wrong order."], "values": {"mean_charges_e": {"Fe": 0.7, "Pt": -0.83, "Cu": 0.13}, "mean_basin_volumes_Å3": {"Fe": 10.4, "Pt": 18.0, "Cu": 11.2}}, "structure": {"cell": {"a": 4.546, "b": 4.373, "c": 4.56, "beta": 119.23}, "sites": [["Fe", "2e", 0.1897, 0.25, 0.0218], ["Pt", "2e", 0.5135, 0.25, 0.6889], ["Cu", "2e", 0.8527, 0.25, 0.3514]], "relaxed_in": "r²SCAN", "starting_structure": "a calculated one from the Alexandria database"}, "ground_state": {"method": "r²SCAN", "program": "our DFT code", "energy_above_hull_meV_per_atom": 57, "magnetic_order": "ferromagnetic"}, "run_times": {"this_property": ["Our DFT code, r²SCAN single point with Bader charges (6 atoms, 1,152 k-points, spin-polarised): 68 s on 16 vCPUs (Intel Xeon)."]}}